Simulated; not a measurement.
{"formula": "C13H16S5", "space_group": "P2_1", "property": "spin–orbit splittings at the band edges", "method": {"name": "r²SCAN with spin–orbit coupling", "program": "dft", "known_error": "In our tests on 11 semiconductors with no atom heavier than tellurium, r²SCAN's split-off energies were typically 5% under the measured ones (in Carrier and Wei, arXiv:cond-mat/0403409), while its gaps are usually too narrow, and its spin splittings have had only one test against measurement (Sakano et al., arXiv:1205.3005)."}, "notes": ["The bands, and so the gap, were made self-consistent with spin–orbit coupling, with no atom moved.", "Coordinates of k are in the reciprocal axes of the conventional cell.", "The remaining notes are on the crystal's structure and ground state.", "In a crystal of molecules, the gap in r²SCAN+rVV10 was typically 35 to 45% narrower than by G₀W₀ in our tests."], "values": {"r²SCAN_gap_without_the_coupling_eV": 2.21, "r²SCAN_gap_with_the_coupling_eV": 2.21, "valence_top_at": "near k = (0.25, 0, −0.5)", "conduction_bottom_at": "near k = (0.49, 0, 0.02)", "valence_spin_splitting_meV": 1, "conduction_spin_splitting_meV": 0, "conduction_spin_splitting_coefficient_α_eV_Å": "under 0.05"}, "structure": {"cell": {"a": 7.112, "b": 9.367, "c": 11.226, "beta": 106.26}, "sites": [["C", "2a", 0.0601, 0, 0.2399], ["C", "2a", 0.0736, 0.0147, 0.3779], ["C", "2a", 0.0961, 0.3925, 0.825], ["C", "2a", 0.1567, 0.2698, 0.1535], ["C", "2a", 0.1603, 0.8905, 0.5864], ["C", "2a", 0.2018, 0.8942, 0.4601], ["C", "2a", 0.2052, 0.7402, 0.4177], ["C", "2a", 0.2385, 0.1205, 0.4418], ["C", "2a", 0.2623, 0.9594, 0.2233], ["C", "2a", 0.307, 0.2126, 0.1161], ["C", "2a", 0.3786, 0.9918, 0.4596], ["C", "2a", 0.395, 0.482, 0.1538], ["C", "2a", 0.4393, 0.9759, 0.3398], ["H", "2a", 0.0121, 0.8507, 0.5763], ["H", "2a", 0.0727, 0.5314, 0.6105], ["H", "2a", 0.0648, 0.6873, 0.4085], ["H", "2a", 0.0721, 0.2899, 0.7773], ["H", "2a", 0.0915, 0.3762, 0.9204], ["H", "2a", 0.1749, 0.9939, 0.6326], ["H", "2a", 0.2222, 0.1625, 0.5287], ["H", "2a", 0.2428, 0.4298, 0.8271], ["H", "2a", 0.2439, 0.7264, 0.3312], ["H", "2a", 0.2517, 0.8466, 0.1971], ["H", "2a", 0.2611, 0.8171, 0.6484], ["H", "2a", 0.2672, 0.2089, 0.386], ["H", "2a", 0.3151, 0.6823, 0.489], ["H", "2a", 0.466, 0.3828, 0.6565], ["H", "2a", 0.5057, 0.9885, 0.5415], ["H", "2a", 0.4748, 0.5701, 0.67], ["S", "2a", 0.0446, 0.6718, 0.8384], ["S", "2a", 0.1767, 0.4509, 0.1897], ["S", "2a", 0.3146, 0.032, 0.0838], ["S", "2a", 0.4925, 0.3292, 0.109], ["S", "2a", 0.4977, 0.1402, 0.837]], "relaxed_in": "r²SCAN+rVV10", "starting_structure": "a measured one from the Crystallography Open Database"}, "ground_state": {"method": "r²SCAN+rVV10", "program": "dft", "energy_above_hull_meV_per_atom": 154, "magnetic_order": "none"}, "notes_on_the_results": {"notes": ["Without the coupling, neither edge is a threefold level that lies clear of the other bands, so no split-off energy is given.", "Spins at the valence edge: the band's two branches lie 1.3 meV apart. The edge is a valley away from the k-points at which time reversal makes them meet, so it has no linear coefficient.", "Spins at the conduction edge: the band's two branches lie within 1 meV of each other. Near the zone-boundary point k = (0.5, 0, 0) they have no splitting that is linear in k, or one with a coefficient under 0.05 eV Å. The fit gives about 0.008, which is too small to be resolved here."]}, "run_times": {"this_property": ["r²SCAN single point, 2 runs (68 atoms): 12 s (16 k-points) and 38 s (60 k-points) on 16 vCPUs (Intel Xeon).", "r²SCAN single point with band energies, 2 runs (68 atoms, 16 k-points): 54 s (bands at 25 k-points) and 66 s (bands at 48 k-points) on 16 vCPUs (Intel Xeon).", "r²SCAN+SOC single point with band energies (68 atoms, 16 k-points, with a search for the band edges over many further k-points): 5.9 min on 16 vCPUs (Intel Xeon).", "Together these used 2.3 vCPU-hours."]}}